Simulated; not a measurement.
{"formula": "CaY3Mg6", "space_group": "P2_1/m", "property": "Bader charges", "method": {"name": "r²SCAN, with Bader's analysis of the density", "program": "our DFT code", "known_error": "In our tests on over 100 crystals, our DFT code's and VASP's mean charges of an element differed by 0.01 e in the median, and by about 0.3 e at most, in perchlorates, where our DFT code's match a calculation with all the electrons."}, "notes": ["Sites are numbered by element in the order of the structure's list, and are given only where an element's atoms differ by 0.05 e or more.", "A Bader charge is not an oxidation state: in a salt it's usually smaller, and in an alloy it also counts how the atoms share the space.", "Our own script averages the atoms' charges, and gives any maximum of the density on a bond between two like atoms of a non-metal or metalloid to those atoms.", "Electrons between the atoms, as in an electride, count as an atom's unless the density has a maximum there."], "caution": "The crystal's structure or ground state is in some doubt; see the notes after the results.", "values": {"mean_charges_e": {"Ca": 1.17, "Y": 0.94, "Mg": -0.67}, "charges_of_unlike_sites_e": {"Y1": 0.93, "Y2": 0.91, "Y3": 1.0, "Mg1": -1.0, "Mg2": -0.83, "Mg3": -0.75, "Mg4": -0.99, "Mg5": 0.49, "Mg6": -0.92}, "mean_basin_volumes_Å3": {"Ca": 17.2, "Y": 24.3, "Mg": 30.4}}, "structure": {"cell": {"a": 9.346, "b": 5.334, "c": 11.364, "beta": 105.72}, "sites": [["Ca", "2e", 0.0518, 0.25, 0.3941], ["Y", "2e", 0.2499, 0.25, 0.9964], ["Y", "2e", 0.4596, 0.25, 0.6053], ["Y", "2e", 0.6445, 0.25, 0.2009], ["Mg", "2e", 0.1513, 0.25, 0.701], ["Mg", "2e", 0.3421, 0.25, 0.2933], ["Mg", "2e", 0.5597, 0.25, 0.9009], ["Mg", "2e", 0.7496, 0.25, 0.504], ["Mg", "2e", 0.8542, 0.25, 0.8051], ["Mg", "2e", 0.95, 0.25, 0.0943]], "relaxed_in": "r²SCAN", "starting_structure": "a calculated one from the Alexandria database"}, "ground_state": {"method": "r²SCAN", "program": "our DFT code", "energy_above_hull_meV_per_atom": 41, "magnetic_order": "ferromagnetic", "kind_of_order_is_decided_in_this_method": false}, "notes_on_the_results": {"notes": ["The remaining notes are on the crystal's structure and ground state.", "The magnetic order is undecided, since the lowest states are too close to rank with confidence. DFT often gives a metal weak moments that the real one lacks, so this one's may not be real."]}, "run_times": {"this_property": ["Our DFT code, r²SCAN single point with Bader charges (20 atoms, 192 k-points, spin-polarised): 2.0 min on 16 vCPUs (Intel Xeon)."]}}